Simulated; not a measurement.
{"formula": "Sr2NiIr", "space_group": "R3m", "property": "one free layer's structure and bands, and the energy to peel it off the crystal", "method": {"name": "r²SCAN+rVV10", "program": "dft", "known_error": "Layers with moments or a Hubbard U are all but untested against measurement, and in our tests of r²SCAN+rVV10 on others its exfoliation energies lay within the wide scatter of measurements for three crystals and 35% under the one measurement for a fourth, and of gapless layers only graphene has been compared, whose work function it put 0.3 eV too low."}, "notes": ["Those differ slightly, which adds to the error of any difference between the runs, and can by itself fail a check.", "The layer's values leave out spin–orbit coupling.", "The free layer keeps the order of spins that it has within the crystal, though the crystal as a whole is antiferromagnetic, and no other was tried.", "r²SCAN can give a metal moments that the real one lacks, so the layer's may be false, and so may the bands that it has with them.", "The layer was relaxed with about 14 Å of vacuum between its images, keeping its symmetry, and wasn't tested for distortions or unstable vibrations. Its cell is converged to about 0.3% by its stress, with any steps made between relaxations in fixed cells.", "The space group and the ground state are the bulk crystal's, as are the sizes of the errors in the later notes, though their warnings about the method hold for the layer too."], "caution": "Some of these results are doubtful; see the notes after them.", "values": {"exfoliation_energy_meV_per_Å2": 42.2, "exfoliation_energy_meV_per_atom": 158, "layer_band_gap_eV": 0.0, "layer_states_at_fermi_level_per_eV_per_atom": 0.54, "layer_work_function_eV": 2.81, "layer_magnetic_order": "ferromagnetic", "layer_net_moment_μB_per_formula_unit": 0.44, "layer_thickness_between_outermost_nuclei_Å": 3.8, "layer_strain_when_freed_percent": 1.3, "layer_spacing_in_the_crystal_Å": 8.03, "shortest_contact_between_layers_Å": 4.7}, "structure": {"free_layer": {"layer_group_in_its_standard_setting": "p-6m2", "cell": {"a": 4.209, "b": 4.209, "gamma": 120.0}, "columns": ["element", "x", "y", "height_Å"], "atoms": [["Sr", 0.0, 0.0, -1.902], ["Sr", 0.0, 0.0, 1.902], ["Ni", 0.6667, 0.3333, 0.0], ["Ir", 0.3333, 0.6667, 0.0]], "relaxed_in": "r²SCAN+rVV10"}, "bulk_crystal": {"cell": {"a": 4.155, "c": 24.079}, "sites": [["Sr", "3a", 0, 0, 0], ["Sr", "3a", 0, 0, 0.1655], ["Ni", "3a", 0, 0, 0.416], ["Ir", "3a", 0, 0, 0.7495]], "relaxed_in": "r²SCAN+rVV10", "starting_structure": "a calculated one from the Open Quantum Materials Database"}}, "ground_state": {"method": "r²SCAN+rVV10", "program": "dft", "energy_above_hull_meV_per_atom": 0, "magnetic_order": "antiferromagnetic", "kind_of_order_is_decided_in_this_method": false}, "notes_on_the_results": {"notes": ["The shortest contact between the crystal's layers is Sr–Sr, which may be partly a chemical bond, unlike those in the van der Waals crystals of our tests.", "The remaining notes are on the crystal's structure and ground state.", "The magnetic order is undecided, since the lowest states are too close to rank with confidence. DFT often gives a metal weak moments that the real one lacks, so this one's may not be real."]}, "run_times": {"this_property": ["r²SCAN+rVV10 single point, 2 runs (8 atoms, 845 k-points, spin-polarised): 45 s to 1.9 min each on 16 vCPUs (AMD EPYC).", "r²SCAN+rVV10 single point, 2 runs (4 atoms, 169 k-points, spin-polarised, cell with vacuum): 5.3 min each on 4 vCPUs (AMD EPYC).", "r²SCAN+rVV10 relaxation in a fixed cell, 8 runs (4 atoms, 169 k-points, spin-polarised, cell with vacuum): from 58 s (2 steps) to 2.4 min (3 steps) on 16 vCPUs (AMD EPYC), summing to 12 min.", "r²SCAN+rVV10 single point with band energies, 2 runs (4 atoms, 169 k-points, bands at 96 k-points, spin-polarised, cell with vacuum): 53 to 71 s each on 16 vCPUs (AMD EPYC).", "Together these used 5.3 vCPU-hours."]}}